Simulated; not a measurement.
{"formula": "EuIrP", "space_group": "P2_13", "property": "magnetic ground state among collinear orders", "method": {"name": "r²SCAN", "program": "dft", "known_error": "On compounds whose moments are Eu's in our tests, it told rightly whether a magnet has a net moment or is an antiferromagnet in 40 of 65, gave a net moment to 25 of the 51 antiferromagnets, and gave moments to all 6 that have no magnetic order. Its competing phases and elements may have used one too. Put on one zero, their energies agreed within 0.13 meV per atom in nine of ten, but about one magnetic run in fifty ended in another state."}, "notes": ["The moments are spins alone, and a site's is that within a sphere whose radius is about 0.4 of its atom's shortest bond.", "The values with spin–orbit coupling rest on a further run, with no atom moved and the spins started along c. All the others leave it out.", "The polarisation is averaged over about 0.1 eV.", "Eu's filled 4f levels lie too high, and can add states of one spin at the Fermi level, so the polarisation may be far too large.", "r²SCAN puts Eu's filled 4f levels too high, which narrows the gap of a compound of divalent Eu or closes it, and its volume can be 5% too small. It also binds trivalent Eu too weakly, by about 0.6 eV for each Eu atom beyond its usual error, in our test against measurement.", "r²SCAN can choose the wrong magnetic order in a metal."], "caution": "Some of these results are doubtful; see the notes after them.", "structure": {"cell": {"a": 6.252}, "sites": [["Eu", "4a", 0.1114, 0.1114, 0.1114], ["Ir", "4a", 0.4147, 0.4147, 0.4147], ["P", "4a", 0.8323, 0.8323, 0.8323]], "relaxed_in": "r²SCAN", "starting_structure": "a calculated one from the Materials Project"}, "values": {"magnetic_order": "ferromagnetic", "kind_of_order_is_decided_in_this_method": false, "net_moment_μB_per_formula_unit": 6.85, "magnetisation_T": 1.31, "site_moments_μB": {"Eu": 6.72, "Ir": -0.05}, "spin_polarisation_at_fermi_level_percent": 79, "with_spin_orbit": {"sizes_of_spin_moments_μB": {"Eu": 6.68}, "net_spin_moment_μB_per_formula_unit": 6.83}, "without_it_on_the_same_k_points": {"sizes_of_spin_moments_μB": {"Eu": 6.73}, "net_spin_moment_μB_per_formula_unit": 6.9}, "list_of_orders": [{"order": "parallel spins", "energy_meV_per_magnetic_atom": 0}, {"order": "spins opposed in 2/3 of the Eu–Eu pairs at 3.84 Å and 1/3 at 6.25 Å", "energy_meV_per_magnetic_atom": 1.9}, {"order": "spins opposed in half of the Eu–Eu pairs at 3.84 Å and none at 6.25 Å", "energy_meV_per_magnetic_atom": 2.9}, {"order": "spins opposed in half of the Eu–Eu pairs at 3.84 Å and all at 6.25 Å", "energy_meV_per_magnetic_atom": 3.0}]}, "ground_state": {"method": "r²SCAN", "program": "dft", "energy_above_hull_meV_per_atom": 0}, "notes_on_the_results": {"notes": ["By their coarse meshes of k-points, the list's energies can be several meV off.", "The magnetic order is undecided, since the lowest states are too close to rank with confidence. One of them has opposed spins and no net moment, and the values are for another.", "This is the lowest state found from eight collinear starts. The list's distances and energies, per Eu, are from rougher runs with fewer k-points, on the structure relaxed from parallel spins. With the full k-points, and relaxed only where that promised a gain, the best other state lies 2.6 meV per Eu higher. The list leaves out further states, from +3.1 up.", "Spin–orbit coupling takes the ground state's density of states at the Fermi level from 0.80 to 1.07 per eV per atom. So large a change may come from a sharp peak, and is then unreliable."]}}